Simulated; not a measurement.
{"formula": "Hf2Ti2C3", "space_group": "C2/m", "property": "electric field gradients and quadrupole couplings", "method": {"name": "r²SCAN", "program": "dft", "known_error": "In our tests on 74 crystals, 83 quadrupole couplings of various elements lay typically 10% from the measured ones, and within 25% four times in five, though small ones can be far off."}, "notes": ["The gradients are for atoms at rest. Vzz is the tensor's principal value of largest size. A coupling is the size of eQVzz/h, for the isotope's tabulated quadrupole moment Q (Stone, IAEA, INDC(NDS)-0833, 2021). A site's number counts its element's sites in the structure's order.", "Spin–orbit coupling is left out, which can move the gradients at and beside Hf. In our tests it moved some heavy elements' by next to nothing, and Bi's in Bi₂Se₃ by over half."], "caution": "Some of these results are doubtful; see the notes after them.", "structure": {"cell": {"a": 10.714, "b": 3.222, "c": 5.432, "beta": 103.6}, "sites": [["Hf", "4i", 0.3805, 0, 0.1331], ["Ti", "4i", 0.1422, 0, 0.3557], ["C", "2a", 0, 0, 0], ["C", "4i", 0.2496, 0, 0.7401]], "relaxed_in": "r²SCAN", "starting_structure": "a calculated one from the Alexandria database"}, "values": {"sites": {"Hf": {"Vzz_1e21_V_per_m2": 19.3, "asymmetry": 0.05, "isotope": "177Hf", "quadrupole_coupling_size_MHz": 1573, "highest_NQR_line_MHz": 337}, "Ti": {"Vzz_1e21_V_per_m2": -5.88, "asymmetry": 0.39, "Vzz_axis": "towards a neighbouring C", "isotope": "49Ti", "quadrupole_coupling_size_MHz": 35.1, "highest_NQR_line_MHz": 7.41}, "C1": {"Vzz_1e21_V_per_m2": 0.49, "asymmetry": 0.16}, "C2": {"Vzz_1e21_V_per_m2": 0.46, "asymmetry": 0.84}}}, "ground_state": {"method": "r²SCAN", "program": "dft", "energy_above_hull_meV_per_atom": 13, "magnetic_order": "none"}, "notes_on_the_results": {"notes": ["At Hf, C1 and C2, a coarser mesh of k-points may change the gradient by up to a quarter, or by 0.04 × 10²¹ V/m² where it is small.", "Where the asymmetry is near 1, Vzz's sign and axis say little."]}, "run_times": {"this_property": ["r²SCAN single point with electric field gradients, 2 runs (7 atoms): 14 s (2,000 k-points) and 22 s (4,320 k-points) on 16 vCPUs (AMD EPYC)."]}}